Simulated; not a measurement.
{"material": "amorphous Zn₆₂Ga₃₈ oxide", "nominal_atomic_percent": {"Ga": 17.35, "O": 54.34, "Zn": 28.31}, "how_its_cells_were_made": "The learned potential PET-MAD-S 1.6 cooled 6 melts of about 102 atoms (starting temperature 2700 to 3200 K) at 59 to 71 K/ps, with its pressure corrected to DFT's, to 45% of their starting temperature, and then to 300 K in a few ps. VASP, in r²SCAN+rVV10 without spin, then relaxed each glass's atoms and volume at 0 K. Springs kept the hot anions from pairing. So fast a quench leaves more disorder than a real glass has, and the composition may really crystallise or unmix.", "cell": "Number 4 of 6. One cell's values scatter about the glass's.", "atoms_in_the_cell": {"Ga": 18, "O": 56, "Zn": 29}, "structure": {"method": "A learned potential's quench, last relaxed in r²SCAN+rVV10 by our DFT code.", "cubic_cell_side_angstrom": 10.679, "positions_angstrom": {"Ga": [[10.64, 5.17, 10.57], [3.18, 0.23, 5.75], [8.71, 4.96, 4.81], [6.46, 2.72, 5.26], [0.09, 7.11, 5.17], [4.35, 6.73, 7.5], [9.09, 9.05, 3.84], [0.68, 2.13, 6.68], [2.98, 7.91, 4.73], [9.2, 7.33, 9.49], [3.07, 9.28, 1.66], [1.26, 1.05, 3.49], [4.43, 5.06, 4.82], [6.76, 1.42, 2.23], [0.56, 5.24, 7.6], [7.05, 9.14, 1.4], [9.76, 0.53, 1.92], [6.07, 10.66, 7.05]], "O": [[8.73, 9.57, 2.02], [6.03, 10.43, 2.31], [7.41, 6.85, 9.27], [4.84, 5.43, 8.66], [3.43, 2.92, 1.45], [8.51, 1.75, 2.63], [5.61, 5.61, 3.55], [0.85, 6.99, 6.89], [1.54, 7.14, 3.96], [2.32, 1.32, 6.93], [10.41, 3.33, 7.72], [6.31, 1.79, 0.49], [0.45, 2.1, 2.14], [8.51, 4.8, 2.93], [8.26, 3.2, 5.22], [2.03, 4.29, 6.91], [7.82, 6.05, 5.99], [7.57, 9.62, 7.35], [1.62, 2.24, 9.7], [6.73, 7.34, 1.47], [3.1, 7.54, 8.59], [2.98, 1.07, 4.13], [9.75, 8.62, 5.57], [9.76, 6.78, 0.49], [3.84, 6.56, 5.7], [4.35, 9.47, 0.37], [9.58, 3.69, 0.17], [10.47, 5.24, 5.25], [7.1, 9.64, 10.3], [1.76, 8.13, 0.84], [9.88, 8.94, 8.95], [6.42, 4.37, 0.57], [6.75, 1.61, 6.66], [5.19, 3.84, 5.94], [2.03, 0.07, 1.89], [7.3, 3.78, 8.35], [1.49, 5.28, 9.5], [4.2, 2.72, 9.08], [3.05, 4.29, 3.84], [4.89, 10.67, 8.51], [3.95, 6.02, 0.9], [0.62, 2.42, 4.81], [9.75, 5.75, 8.67], [1.97, 9.98, 8.93], [2.44, 9.23, 5.86], [10.32, 0.28, 0.2], [5.62, 8.0, 7.21], [8.6, 1.6, 9.25], [4.97, 10.53, 5.58], [7.28, 8.85, 4.35], [3.98, 8.49, 3.2], [5.89, 2.57, 3.45], [10.34, 0.01, 3.69], [9.83, 0.96, 6.54], [9.72, 7.34, 3.33], [0.82, 5.11, 1.65]], "Zn": [[9.5, 9.82, 7.05], [5.88, 5.95, 10.29], [9.96, 3.65, 2.14], [5.43, 3.66, 7.91], [6.63, 8.54, 8.75], [3.77, 9.2, 9.23], [2.61, 3.8, 8.75], [4.98, 6.93, 2.29], [3.89, 2.51, 3.29], [5.55, 0.25, 10.36], [6.61, 4.41, 2.47], [1.93, 1.75, 0.83], [0.66, 7.06, 2.16], [2.72, 4.74, 1.85], [2.67, 6.68, 10.3], [8.48, 2.37, 7.45], [0.8, 9.51, 10.39], [8.77, 10.47, 9.72], [4.87, 3.17, 0.18], [1.6, 8.57, 7.6], [8.47, 6.6, 2.02], [7.71, 3.15, 10.2], [10.39, 2.25, 9.62], [7.92, 5.46, 7.83], [9.4, 1.65, 4.66], [5.57, 9.63, 4.0], [1.48, 4.23, 4.97], [2.96, 1.09, 8.75], [7.2, 7.89, 5.99]]}}, "density": {"method": "The volume that VASP's r²SCAN+rVV10 gave after the learned potential's quench.", "known_error": "It was 4% from the measured density (root mean square) in 45 oxide glasses and dense films.", "g_per_cm3": 5.52}, "thermal_conductivity": {"method": "Calculated by the harmonic theory of Allen and Feldman, in r²SCAN+rVV10 without spin, by our plane-wave PAW DFT code. That relaxed the cell's atoms again at its volume, to 0.003 eV/Å, and found its force constants by perturbation theory, at 500 eV and Γ. They were interpolated to 4×4×4 wavevectors, with the long-ranged forces of the Born charges. A mode's diffusivity sums its couplings to the others by the heat flux, and we gave that sum's delta function a Gaussian's standard deviation of 0.95 meV, which is four spacings of the lower half of the modes. The modes have Bose–Einstein statistics, and the structure is frozen at every temperature. Anharmonicity, the long free paths of sound waves, any electrons' heat and a film's interfaces are left out.", "known_error": "It usually reads low, and it failed its check on films. For about 55 bulk oxide glasses at room temperature, it gave a median 0.8 of the measured value, and 0.65 to 1.1 for eight in ten. About a quarter of those were measured as diffusivities, which we multiplied by our own heat capacities. For 19 oxide and nitride films the median was 0.8 too, but that range was 0.5 to 1.6, and it predicted the changes between one laboratory's films no better than assuming none. In–Zn and In–Ga–Zn oxides read 0.45 to 0.75, and no oxide of Hf or Zr could be checked. Other temperatures are nearly unchecked, and the cold values can be much lower still, as Si₃N₄'s was at 100 K.", "at_300_k_w_per_m_k": 0.829, "along_x_y_and_z_at_300_k_w_per_m_k": [0.823, 0.837, 0.825], "by_temperature_w_per_m_k": {"100 K": 0.499, "150 K": 0.638, "200 K": 0.727, "250 K": 0.787, "300 K": 0.829, "400 K": 0.878, "500 K": 0.906, "600 K": 0.922}}, "dielectric_response": {"method": "Perturbation theory in r²SCAN+rVV10 by our DFT code, on a shifted 2×2×2 mesh, with the ions' part from the harmonic modes at Γ. One soft mode can dominate that part in a cell.", "known_error": "These weren't themselves checked against measurements. In 356 oxide cells both constants were a median 2% above those of a method in VASP, whose static constant erred by about 25% against measured oxides. That one was 1.6 to 1.8 times too high for five of nine films with much La or Zr, and only 0.4 to 0.6 of the four highest measured constants, those of Nb₂O₅, SrTa₂O₆, LaLuO₃ and a bismuth borate.", "electronic_dielectric_constant": 3.98, "static_dielectric_constant": 14.1, "mean_born_charges_e": {"Ga": 2.87, "O": -2.03, "Zn": 2.13}}, "run_times": ["r²SCAN+rVV10 relaxation, perturbation theory with a field and Allen–Feldman sums in our DFT code (103 atoms): 727 s on 16 vCPUs (AMD EPYC)."]}